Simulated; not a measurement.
{"material": "AlN with O on 12.5% of the anion sites and compensating vacancies on 4.17% of the cation sites, stress-free", "series": ["AlN with 3n O on anion sites and n cation vacancies, in a cell of 48 formula units, stress-free: the number n changes", "Wurtzites with 6 O on anion sites and 2 cation vacancies, in a cell of 48 formula units, stress-free: the host changes"], "method": "Plane-wave PAW DFT in our DFT code, with static nuclei, in a neutral periodic cell of 48 formula units, Al46N42O6. Structures were searched with the learned potential PET-MAD, which also proposed the steps, and relaxed on r²SCAN+rVV10's forces at the k-point (¼, ¼, ¼). Values in r²SCAN, PBEsol and LDA are each relaxed again in that functional, on its own lattice, and HSE06's are single points on the r²SCAN+rVV10 structures. Energies, gaps and charges are taken on four k-points that include Γ, after a search for lower electronic states, which also tries spin in the main method, and in the others if the gap is narrow. A gap is between the last filled and the first empty level there, a defect's included. The smooth cutoff is centred at 570 eV, or 510 eV in HSE06. The cell's size and c/a are free, and it keeps its hexagonal or cubic shape. Coordinations are Hoppe's effective ones, with their weighted bond lengths. PET-MAD tried each compensating vacancy or guest anion on each site in turn, separately in each stress-free phase. The layered structure is the wurtzite's own cell, relaxed with each column's mean buckling held at zero, so it needn't be a minimum. Two cells' levels are lined up by the mean electrostatic potential at their N atoms. There is no vibrational, surface or interface energy.", "known_errors": ["The checks against measurements give mean differences, for r²SCAN+rVV10 unless another method is named. Our marks were set beforehand. A value's is in brackets, and changes between compositions or stresses have to be within 50% of their size, with 80% going the right way.", "The lattice constant a, against AlScN and GaScN films: 0.8% off on 13 values (mark 1%); the changes are 31% off; 9 of 9 go the right way. This met our marks.", "The ratio c/a, against AlScN, AlBN, GaScN and ZnMgO films: 0.9% off on 20 values (mark 1.5%); the changes are 33% off; 12 of 12 go the right way. This met our marks.", "The HSE06 gap, against AlScN, AlBN, AlYN and ZnMgO films: 12% off on 13 values (mark 10%); the changes are 39% off; 7 of 8 go the right way. This missed our marks.", "The dopant's share past which rock salt is lower than wurtzite, against where it first appears in films: 33% off on 4 values (mark 25%). This missed our marks. It's 49% against 35 to 40% in AlScN, 37% against 58% in ZnMgO, and 19% against 30% in AlCrN.", "Other dopants weren't checked, nor the effects of vacancies or strain.", "VASP's r²SCAN+rVV10 differs by 1% on 7 energies (of 339 meV per formula unit on average).", "In undoped crystals, on 33 energies (of 350 meV per formula unit on average), the differences from the RPA are 3% for r²SCAN+rVV10, 5% for r²SCAN, 9% for PBEsol, 6% for LDA and 4% for HSE06.", "A doped cell's stress-free phases are searched twice, the second time harder. So a lower form may remain.", "Another quasi-random arrangement of the dopants changed 36 energies between phases by 5% on average, and 27 meV per formula unit at most."], "energy_over_the_wurtzite_phase_meV_per_formula_unit": {"layered hexagonal (held flat)": {"r²SCAN+rVV10": 181.6, "r²SCAN": 191.8, "PBEsol": 150.7, "LDA": 145.5, "HSE06": 181.3, "methods_agree_on_the_sign": "yes"}, "rock salt": {"r²SCAN+rVV10": 259.1, "r²SCAN": 300.4, "PBEsol": 177.0, "LDA": 158.3, "HSE06": 257.9, "methods_agree_on_the_sign": "yes"}, "zinc blende": {"r²SCAN+rVV10": 50.8, "r²SCAN": 51.5, "PBEsol": 48.1, "LDA": 48.5, "HSE06": 55.8, "methods_agree_on_the_sign": "yes"}}, "lowest_of_these": {"r²SCAN+rVV10": "wurtzite", "r²SCAN": "wurtzite", "PBEsol": "wurtzite", "LDA": "wurtzite", "HSE06": "wurtzite"}, "changes": {"from": "AlN, stress-free", "the layered hexagonal (held flat) phase's energy over the wurtzite phase's, in meV per formula unit": {"r²SCAN+rVV10": -35.8, "r²SCAN": -35.6, "PBEsol": -34.0, "LDA": -35.7, "HSE06": -34.6, "methods_agree_on_the_sign": "yes"}, "the rock salt phase's energy over the wurtzite phase's, in meV per formula unit": {"r²SCAN+rVV10": -41.8, "r²SCAN": -41.8, "PBEsol": -31.7, "LDA": -35.7, "HSE06": -32.5, "methods_agree_on_the_sign": "yes"}, "the zinc blende phase's energy over the wurtzite phase's, in meV per formula unit": {"r²SCAN+rVV10": 2.9, "r²SCAN": 3.2, "PBEsol": 3.6, "LDA": 3.4, "HSE06": 3.5, "methods_agree_on_the_sign": "yes"}, "the wurtzite phase's gap, in eV": {"r²SCAN+rVV10": -1.14, "r²SCAN": -1.14, "PBEsol": -1.04, "LDA": -1.1, "HSE06": -1.11, "methods_agree_on_the_sign": "yes"}, "the wurtzite phase's last filled and first empty levels, in eV": {"HSE06": [0.96, -0.16]}}, "phases": {"wurtzite": {"search": "PET-MAD relaxed 513 starts, of which 354 kept this phase, and r²SCAN+rVV10 refined 10.", "r²SCAN+rVV10": {"a_A": 3.103, "c_A": 4.953, "c_over_a": 1.596, "mean_u": 0.3834, "least_and_most_buckling_of_a_column_A": [0.39, 0.62], "volume_per_cation_site_A3": 20.66, "by_element": {"Al": {"coordination": 4.0, "bond_A": 1.876, "bader_charge_e": 2.51}, "N": {"coordination": 4.0, "bond_A": 1.885, "bader_charge_e": -2.5}, "O": {"coordination": 2.8, "bond_A": 1.802, "bader_charge_e": -1.74}}}, "r²SCAN": {"a_A": 3.107, "c_A": 4.96}, "PBEsol": {"a_A": 3.114, "c_A": 4.963}, "LDA": {"a_A": 3.09, "c_A": 4.924}, "gap_eV": {"r²SCAN+rVV10": 3.75, "r²SCAN": 3.76, "PBEsol": 3.07, "LDA": 3.32, "HSE06": 4.52}, "lowest_sites_found": [{"what": "cation vacancy", "bonded_sites": ["N", "O", "O", "O"], "nearest_vacancy_A": 3.1}, {"what": "cation vacancy", "bonded_sites": ["O", "O", "O", "O"], "nearest_vacancy_A": 3.1}, {"what": "O", "bonded_sites": ["Al", "Al", "Al", "vacancy"], "nearest_vacancy_A": 1.9}, {"what": "O", "bonded_sites": ["Al", "Al", "Al", "vacancy"], "nearest_vacancy_A": 1.9}, {"what": "O", "bonded_sites": ["Al", "Al", "Al", "vacancy"], "nearest_vacancy_A": 1.9}, {"what": "O", "bonded_sites": ["Al", "Al", "Al", "vacancy"], "nearest_vacancy_A": 1.9}, {"what": "O", "bonded_sites": ["Al", "Al", "vacancy", "vacancy"], "nearest_vacancy_A": 1.9}, {"what": "O", "bonded_sites": ["Al", "Al", "Al", "vacancy"], "nearest_vacancy_A": 1.9}]}, "layered hexagonal (held flat)": {"r²SCAN+rVV10": {"a_A": 3.289, "c_A": 4.112, "c_over_a": 1.25, "mean_u": 0.5, "least_and_most_buckling_of_a_column_A": [0.0, 0.0], "volume_per_cation_site_A3": 19.26, "by_element": {"Al": {"coordination": 4.7, "bond_A": 1.933, "bader_charge_e": 2.53}, "N": {"coordination": 4.7, "bond_A": 1.941, "bader_charge_e": -2.52}, "O": {"coordination": 3.3, "bond_A": 1.864, "bader_charge_e": -1.75}}}, "r²SCAN": {"a_A": 3.293, "c_A": 4.118}, "PBEsol": {"a_A": 3.301, "c_A": 4.122}, "LDA": {"a_A": 3.276, "c_A": 4.08}, "gap_eV": {"r²SCAN+rVV10": 4.03, "r²SCAN": 4.06, "PBEsol": 3.34, "LDA": 3.6, "HSE06": 4.81}, "last_filled_and_first_empty_levels'_shifts_from_the_wurtzite_phase_eV": {"HSE06": [0.06, 0.36]}}, "rock salt": {"search": "PET-MAD relaxed 411 starts, of which 411 kept this phase, and r²SCAN+rVV10 refined 14.", "r²SCAN+rVV10": {"a_A": 4.025, "volume_per_cation_site_A3": 16.3, "by_element": {"Al": {"coordination": 5.9, "bond_A": 2.005, "bader_charge_e": 2.55}, "N": {"coordination": 5.9, "bond_A": 2.01, "bader_charge_e": -2.54}, "O": {"coordination": 4.6, "bond_A": 1.964, "bader_charge_e": -1.77}}}, "r²SCAN": {"a_A": 4.03}, "PBEsol": {"a_A": 4.037}, "LDA": {"a_A": 4.002}, "gap_eV": {"r²SCAN+rVV10": 5.49, "r²SCAN": 5.48, "PBEsol": 4.48, "LDA": 4.63, "HSE06": 6.08}, "last_filled_and_first_empty_levels'_shifts_from_the_wurtzite_phase_eV": {"HSE06": [-0.22, 1.34]}, "lowest_sites_found": [{"what": "cation vacancy", "bonded_sites": ["N", "N", "O", "O", "O", "O"], "nearest_vacancy_A": 2.8}, {"what": "cation vacancy", "bonded_sites": ["N", "N", "O", "O", "O", "O"], "nearest_vacancy_A": 2.8}, {"what": "O", "bonded_sites": ["Al", "Al", "Al", "Al", "Al", "vacancy"], "nearest_vacancy_A": 2.0}, {"what": "O", "bonded_sites": ["Al", "Al", "Al", "Al", "Al", "vacancy"], "nearest_vacancy_A": 2.0}, {"what": "O", "bonded_sites": ["Al", "Al", "Al", "Al", "vacancy", "vacancy"], "nearest_vacancy_A": 2.0}, {"what": "O", "bonded_sites": ["Al", "Al", "Al", "Al", "Al", "vacancy"], "nearest_vacancy_A": 2.0}, {"what": "O", "bonded_sites": ["Al", "Al", "Al", "Al", "Al", "vacancy"], "nearest_vacancy_A": 2.0}, {"what": "O", "bonded_sites": ["Al", "Al", "Al", "Al", "vacancy", "vacancy"], "nearest_vacancy_A": 2.0}]}, "zinc blende": {"search": "PET-MAD relaxed 411 starts, of which 411 kept this phase, and r²SCAN+rVV10 refined 8.", "r²SCAN+rVV10": {"a_A": 4.357, "volume_per_cation_site_A3": 20.68, "by_element": {"Al": {"coordination": 4.0, "bond_A": 1.877, "bader_charge_e": 2.5}, "N": {"coordination": 4.0, "bond_A": 1.886, "bader_charge_e": -2.49}, "O": {"coordination": 2.8, "bond_A": 1.8, "bader_charge_e": -1.74}}}, "r²SCAN": {"a_A": 4.363}, "PBEsol": {"a_A": 4.37}, "LDA": {"a_A": 4.335}, "gap_eV": {"r²SCAN+rVV10": 2.81, "r²SCAN": 2.84, "PBEsol": 2.18, "LDA": 2.21, "HSE06": 3.49}, "last_filled_and_first_empty_levels'_shifts_from_the_wurtzite_phase_eV": {"HSE06": [0.09, -0.94]}, "lowest_sites_found": [{"what": "cation vacancy", "bonded_sites": ["O", "O", "O", "O"], "nearest_vacancy_A": 3.1}, {"what": "cation vacancy", "bonded_sites": ["N", "O", "O", "O"], "nearest_vacancy_A": 3.1}, {"what": "O", "bonded_sites": ["Al", "Al", "Al", "vacancy"], "nearest_vacancy_A": 1.9}, {"what": "O", "bonded_sites": ["Al", "Al", "Al", "vacancy"], "nearest_vacancy_A": 1.9}, {"what": "O", "bonded_sites": ["Al", "Al", "Al", "vacancy"], "nearest_vacancy_A": 1.9}, {"what": "O", "bonded_sites": ["Al", "Al", "vacancy", "vacancy"], "nearest_vacancy_A": 1.9}, {"what": "O", "bonded_sites": ["Al", "Al", "Al", "vacancy"], "nearest_vacancy_A": 1.9}, {"what": "O", "bonded_sites": ["Al", "Al", "Al", "vacancy"], "nearest_vacancy_A": 1.9}]}}, "r²SCAN+rVV10_structure_of_the_wurtzite_phase": {"cell_A": [[9.31, 0.0, 0.0], [0.0, 10.751, 0.0], [0.0, 0.0, 9.906]], "fractional_positions": {"Al": "0.9992 0.0020 0.0000; 0.1661 0.2510 0.9993; 0.9997 0.1681 0.2503; 0.1635 0.4179 0.2520; 0.0000 0.9996 0.5000; 0.1670 0.2496 0.5005; 0.9991 0.1650 0.7502; 0.1662 0.4176 0.7480; 0.1661 0.7515 0.9999; 0.9996 0.6639 0.2521; 0.1661 0.9167 0.2494; 0.0012 0.5007 0.4900; 0.1672 0.7511 0.5012; 0.0013 0.6670 0.7474; 0.1675 0.9176 0.7511; 0.3340 0.0006 0.0007; 0.5020 0.2508 0.9996; 0.3331 0.1674 0.2493; 0.4997 0.4167 0.2500; 0.3336 0.0002 0.4995; 0.5001 0.2504 0.4992; 0.3335 0.1683 0.7505; 0.4999 0.4174 0.7521; 0.3338 0.4992 0.0000; 0.5002 0.7478 0.0000; 0.3315 0.6654 0.2490; 0.4997 0.9159 0.2497; 0.3339 0.4998 0.5018; 0.4996 0.7497 0.4998; 0.3333 0.6667 0.7497; 0.4990 0.9167 0.7506; 0.6666 0.9995 0.0004; 0.8323 0.2551 0.0013; 0.6669 0.1664 0.2505; 0.8351 0.4175 0.2507; 0.6660 0.9994 0.5001; 0.8326 0.2488 0.5008; 0.6664 0.1646 0.7511; 0.6722 0.4965 0.0018; 0.8339 0.7490 0.9994; 0.6675 0.6657 0.2500; 0.8336 0.9164 0.2494; 0.6657 0.5000 0.5006; 0.8330 0.7505 0.5004; 0.6650 0.6665 0.7502; 0.8330 0.9150 0.7505", "N": "0.9999 0.0011 0.1911; 0.1668 0.2511 0.1892; 0.0002 0.1668 0.4424; 0.1705 0.4145 0.4459; 0.0001 0.9983 0.6918; 0.1630 0.2512 0.6923; 0.9984 0.1704 0.9396; 0.9997 0.5000 0.2194; 0.1648 0.7500 0.1895; 0.0000 0.6710 0.4460; 0.1671 0.9172 0.4409; 0.1679 0.7515 0.6927; 0.1669 0.9186 0.9420; 0.3333 0.0002 0.1916; 0.5004 0.2498 0.1911; 0.3334 0.1667 0.4414; 0.4999 0.4168 0.4419; 0.3334 0.0019 0.6912; 0.5030 0.2519 0.6911; 0.3339 0.1673 0.9412; 0.5010 0.4182 0.9410; 0.3318 0.4984 0.1896; 0.4996 0.7488 0.1909; 0.3328 0.6663 0.4410; 0.4996 0.9161 0.4411; 0.3335 0.4999 0.6932; 0.4992 0.7506 0.6917; 0.3300 0.6652 0.9410; 0.4997 0.9150 0.9417; 0.6663 0.9994 0.1915; 0.8327 0.2492 0.1936; 0.6660 0.1660 0.4423; 0.8303 0.4149 0.4513; 0.6659 0.9980 0.6915; 0.6677 0.1653 0.9403; 0.6657 0.4999 0.1937; 0.8344 0.7496 0.1893; 0.6670 0.6667 0.4421; 0.8329 0.9168 0.4413; 0.8325 0.7461 0.6921; 0.6689 0.6635 0.9398; 0.8332 0.9163 0.9414", "O": "0.1873 0.4070 0.9301; 0.0230 0.5120 0.6826; 0.0009 0.6879 0.9296; 0.8328 0.2254 0.6831; 0.8149 0.4070 0.9512; 0.6431 0.5117 0.6830"}}, "run_times": ["one phase's search with PET-MAD, and its r²SCAN+rVV10 relaxations in our DFT code, 6 runs (94 atoms): 747 to 2,787 s each on 8 vCPUs (AMD EPYC).", "one route's r²SCAN+rVV10 relaxations and elastic bands in our DFT code, with starts and steps from PET-MAD (94 atoms): 590 s on 8 vCPUs (AMD EPYC).", "r²SCAN+rVV10 single points in our DFT code, with a search for lower electronic states and Bader charges (94 atoms): 228 s on 16 vCPUs (AMD EPYC).", "the phases, bands and saddle relaxed again in r²SCAN, in our DFT code, with steps from PET-MAD (94 atoms): 422 s on 8 vCPUs (AMD EPYC).", "r²SCAN single points in our DFT code, with a search for lower electronic states (94 atoms): 51 s on 16 vCPUs (AMD EPYC).", "the phases, bands and saddle relaxed again in PBEsol, in our DFT code, with steps from PET-MAD (94 atoms): 409 s on 8 vCPUs (AMD EPYC).", "PBEsol single points in our DFT code, with a search for lower electronic states (94 atoms): 48 s on 16 vCPUs (AMD EPYC).", "the phases, bands and saddle relaxed again in LDA, in our DFT code, with steps from PET-MAD (94 atoms): 303 s on 8 vCPUs (AMD EPYC).", "LDA single points in our DFT code, with a search for lower electronic states (94 atoms): 39 s on 16 vCPUs (AMD EPYC).", "HSE06 single points in our DFT code, with a search for lower electronic states (94 atoms): 41 s on one H200."]}